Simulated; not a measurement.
{"material": "amorphous SiO₂/largely crystalline HfO₂ with an oxide layer of 75% Eu and 25% Rb", "family": "dipole layers between amorphous silica and largely crystalline hafnia", "design": {"dopant": "Rb", "codopant": "Eu", "share": 75}, "added_cations_1e14_per_cm2": {"Eu": 5.44, "Rb": 1.81}, "method": "Learned potentials made this structure. NEP89 quenched the two films, and PET-MAD relaxed them, and then, with every mass set to 25 u, melted the middle of the stack at 5000 K, held it at 3200 K for 4.5 ps, cooled it to 1400 K in 9 ps and then to 100 K, and relaxed it. r²SCAN in VASP at 420 eV (PAW, Γ point, dipole correction) then relaxed it for up to 12 steps, towards 0.12 eV/Å. Atoms tagged 0 stayed where the potentials put them, and those tagged 2 moved as one body. A threshold shift is the vacuum step of a blank, which is the same stack with a layer of HfO₂, less this stack's. The learned potential is poor for open 4f shells, so it melted Y in place of Eu, and only the DFT relaxation tells the two apart. There Eu is trivalent, with its 4f electrons held in the core, so their levels are left out of the gap. Our DFT code has no PAW file of Eu, Gd or Yb with 4f in the core, so VASP calculated these cells. The undoped ones are our DFT code's.", "check_against_measurements": "This method missed its check: for six elements, differences between mean shifts were 0.32 V off, where 0.25 was allowed and predicting no change gives 0.44. That supports a large change's direction, and not its size. The other quantities are unchecked. No measured shift was compared for Eu. No measured shift was compared for Rb.", "limits": "There is no silicon channel, gate metal or fixed charge, and the layer was put at the interface by hand. The potentials have no explicit long-range electrostatics. PET-MAD's energies favour large dipoles more than r²SCAN's do, so it probably exaggerates differences between layers. The slab's free faces can set its gap. The melt's height is fixed by an assumed volume for each oxide, which the added thickness mostly repeats.", "note": "This is one small glass. Its step scatters from glass to glass by 0.6 to 1.2 V, depending on the layer, so only the mean of many is a prediction. A state's shares are of its weight inside VASP's PAW spheres, and another division would give other shares.", "zero_of_the_shifts": "The blank only adds HfO₂ to HfO₂, which should shift nothing, yet its vacuum step lies 0.26 ± 0.05 V from that of the stack with no layer, for an unknown cause. So the zero of these shifts is unsure by about that much, and those from the blank were mostly more negative than the measured ones.", "threshold_shift_of_all_cells_V": {"mean": -0.809, "standard_error": 0.083, "cells": 127, "mean_from_the_stack_with_no_layer": -0.547}, "r2SCAN": {"vacuum_step_hafnia_less_silica_eV": -1.681, "slab_gap_eV": 2.571, "highest_filled_state_shares": {"O": 0.99, "Si": 0.01, "Hf": 0.0, "Eu": 0.0, "Rb": 0.01}, "lowest_empty_state_shares": {"O": 0.14, "Si": 0.0, "Hf": 0.86, "Eu": 0.0, "Rb": 0.0}, "threshold_shift_V": 0.162, "largest_force_left_eV_per_angstrom": 1.329, "dopants": {"Eu": {"effective_coordination_number": 4.91, "oxygen_bond_angstrom": 2.285, "share_of_its_oxygens_on_Si": 0.65, "share_of_its_oxygens_on_Hf": 0.48}, "Rb": {"effective_coordination_number": 6.85, "oxygen_bond_angstrom": 2.965, "share_of_its_oxygens_on_Si": 1.0, "share_of_its_oxygens_on_Hf": 0.0}}, "Si_O_Si_bridges": 40, "oxygens_on_one_Si": 16, "O_O_bonds": 0}, "structure_from_the_learned_potentials": {"cell_angstrom": [10.5, 10.5, 29.0], "elements": "O Si O Si O O O Si O O Si Si O O Si Si O Si O Si O O O O O O Si O O Si Si O Si O O O O O O O O O Si O Si Si Si Si O O O O O O O O Si Si O O O O Si Si O O Si O O O O Si O O Hf O Hf O O O O O O O Hf Hf O Hf O O O O O O O O O O O Hf O Hf O O O Hf Hf O Hf O Hf O O O O Hf O O O O O Hf Hf Hf O Hf O Hf O O O O O Hf Hf O Hf Hf Hf O Hf O Hf O O O Eu Eu O Rb O Eu O O O Eu O Eu O Eu O Rb", "tags": "100110101110011100010110001110011100100000011001011110001000101100111110121121111111111222122111222222212111222122212121222111112221211222211122111111111111111111", "positions_angstrom": [[5.802, 1.04, 11.496], [8.084, 5.656, 6.441], [2.458, 1.23, 7.637], [9.797, 0.925, 12.223], [4.151, 6.305, 9.812], [4.621, 7.228, 5.346], [2.388, 2.764, 9.785], [8.967, 0.831, 7.025], [3.777, 6.879, 12.357], [6.735, 9.074, 10.876], [2.924, 3.304, 11.282], [7.81, 8.662, 6.642], [7.625, 8.585, 8.276], [8.1, 6.888, 10.253], [3.09, 6.282, 11.039], [7.806, 8.445, 9.85], [8.011, 5.58, 8.069], [2.859, 3.557, 5.608], [8.404, 7.239, 6.114], [9.188, 7.395, 15.845], [5.014, 1.647, 7.084], [10.327, 0.484, 13.687], [8.675, 4.835, 12.985], [6.356, 9.006, 6.01], [0.539, 3.223, 7.806], [4.599, 8.04, 7.809], [5.911, 2.555, 10.899], [9.227, 4.593, 10.35], [8.276, 0.305, 12.116], [5.016, 5.669, 5.76], [3.93, 6.607, 8.236], [7.163, 3.327, 11.551], [1.232, 7.385, 9.042], [2.415, 4.86, 11.298], [9.648, 1.973, 6.077], [4.716, 5.544, 7.338], [0.247, 0.383, 10.914], [10.43, 6.488, 8.793], [6.643, 5.344, 5.676], [5.637, 10.237, 8.599], [2.336, 6.854, 7.993], [2.965, 3.714, 7.219], [6.07, 1.26, 8.231], [6.06, 2.471, 9.316], [4.012, 6.582, 13.957], [10.417, 3.417, 6.287], [4.815, 8.59, 6.28], [6.603, 2.378, 16.416], [9.85, 0.458, 8.32], [9.255, 9.077, 10.181], [6.927, 0.968, 15.75], [2.551, 2.626, 12.677], [1.846, 7.255, 10.567], [3.967, 4.629, 5.013], [7.546, 1.38, 7.584], [0.984, 8.976, 8.885], [6.74, 10.293, 11.977], [3.644, 0.997, 6.495], [3.87, 9.921, 6.065], [9.304, 4.615, 6.056], [3.156, 5.302, 14.498], [1.226, 3.705, 5.304], [8.973, 5.844, 9.347], [8.703, 3.833, 11.73], [8.76, 9.914, 6.238], [3.258, 1.998, 5.248], [10.367, 10.043, 9.542], [5.56, 6.406, 14.306], [4.562, 3.366, 11.234], [0.223, 7.173, 15.482], [9.657, 2.536, 11.983], [2.073, 2.758, 8.172], [8.633, 5.309, 19.701], [3.24, 9.135, 22.165], [8.718, 4.435, 17.818], [6.822, 7.665, 18.343], [1.488, 8.021, 22.451], [1.597, 7.786, 20.318], [1.372, 0.107, 20.015], [3.332, 5.095, 18.087], [1.596, 9.377, 16.621], [8.589, 0.049, 20.082], [3.173, 2.547, 18.337], [10.175, 0.074, 18.092], [3.067, 1.294, 19.882], [3.256, 6.368, 19.816], [3.571, 10.195, 18.785], [10.239, 0.108, 23.554], [8.487, 4.205, 23.98], [4.986, 4.205, 23.987], [3.09, 7.673, 18.173], [8.49, 1.399, 23.928], [1.49, 9.459, 23.977], [4.951, 7.741, 20.239], [5.011, 2.308, 20.208], [1.56, 5.228, 20.008], [10.238, 9.135, 22.164], [8.487, 9.457, 23.979], [4.988, 6.648, 23.93], [3.24, 5.355, 23.556], [10.235, 1.358, 21.969], [3.24, 0.104, 23.556], [1.485, 6.649, 23.922], [8.462, 2.546, 20.302], [1.484, 1.401, 23.926], [10.167, 1.361, 19.735], [10.36, 6.442, 19.843], [1.418, 2.582, 20.234], [6.738, 0.106, 23.556], [3.241, 3.885, 22.165], [8.486, 2.77, 22.454], [10.133, 2.842, 18.202], [6.734, 3.886, 22.166], [3.24, 1.358, 21.974], [4.989, 9.456, 23.983], [1.493, 3.86, 18.383], [6.733, 6.609, 21.974], [6.505, 10.139, 18.828], [6.736, 9.137, 22.164], [4.961, 5.148, 20.054], [10.238, 6.607, 21.969], [8.487, 8.021, 22.453], [6.737, 5.354, 23.558], [1.497, 9.138, 18.642], [6.665, 4.879, 18.239], [8.476, 9.052, 18.713], [8.748, 8.836, 16.565], [5.039, 8.813, 18.428], [1.491, 4.207, 23.979], [3.239, 6.608, 21.972], [4.992, 1.399, 23.932], [6.588, 2.296, 18.094], [8.489, 6.646, 23.923], [4.927, 3.777, 18.493], [6.774, 6.277, 19.806], [10.239, 3.883, 22.164], [4.988, 8.018, 22.455], [1.49, 2.769, 22.452], [10.239, 5.355, 23.553], [10.287, 7.994, 18.555], [6.919, 1.314, 19.88], [8.46, 7.761, 20.331], [4.987, 2.768, 22.456], [6.737, 1.36, 21.972], [8.211, 7.493, 14.527], [5.146, 9.121, 16.452], [7.399, 5.367, 14.628], [3.007, 3.111, 14.855], [7.786, 3.501, 16.104], [10.193, 7.317, 12.551], [5.121, 3.097, 16.191], [6.915, 9.34, 15.209], [0.096, 5.401, 18.004], [8.552, 6.017, 16.507], [1.658, 4.012, 16.335], [2.036, 6.272, 16.238], [2.238, 1.139, 15.381], [0.253, 0.459, 15.867], [6.073, 9.743, 13.326], [3.343, 9.779, 15.486], [3.211, 7.764, 14.757], [3.603, 9.952, 10.173]]}, "structure_after_r2SCAN": {"cell_angstrom": [10.5, 10.5, 29.0], "elements": "O Si O Si O O O Si O O Si Si O O Si Si O Si O Si O O O O O O Si O O Si Si O Si O O O O O O O O O Si O Si Si Si Si O O O O O O O O Si Si O O O O Si Si O O Si O O O O Si O O Hf O Hf O O O O O O O Hf Hf O Hf O O O O O O O O O O O Hf O Hf O O O Hf Hf O Hf O Hf O O O O Hf O O O O O Hf Hf Hf O Hf O Hf O O O O O Hf Hf O Hf Hf Hf O Hf O Hf O O O Eu Eu O Rb O Eu O O O Eu O Eu O Eu O Rb", "tags": "100110101110011100010110001110011100100000011001011110001000101100111110121121111111111222122111222222212111222122212121222111112221211222211122111111111111111111", "positions_angstrom": [[5.944, 1.116, 11.421], [8.084, 5.656, 6.441], [2.458, 1.23, 7.637], [9.845, 0.826, 12.173], [4.208, 6.198, 9.753], [4.621, 7.228, 5.346], [2.406, 2.842, 9.769], [8.967, 0.831, 7.025], [4.005, 7.094, 12.141], [6.723, 9.05, 10.882], [2.952, 3.373, 11.252], [7.81, 8.662, 6.642], [7.625, 8.585, 8.276], [8.112, 6.866, 10.25], [3.192, 6.346, 10.992], [7.798, 8.416, 9.846], [8.011, 5.58, 8.069], [2.859, 3.557, 5.608], [8.404, 7.239, 6.114], [9.968, 7.539, 15.52], [5.014, 1.647, 7.084], [10.398, 0.378, 13.616], [8.95, 4.703, 12.953], [6.356, 9.006, 6.01], [0.539, 3.223, 7.806], [4.599, 8.04, 7.809], [5.962, 2.649, 10.836], [9.288, 4.561, 10.296], [8.308, 0.115, 12.272], [5.016, 5.669, 5.76], [3.93, 6.607, 8.236], [7.186, 3.442, 11.502], [1.238, 7.389, 9.025], [2.491, 4.95, 11.338], [9.648, 1.973, 6.077], [4.716, 5.544, 7.338], [0.293, 0.323, 10.883], [10.43, 6.488, 8.793], [6.643, 5.344, 5.676], [5.637, 10.237, 8.599], [2.336, 6.854, 7.993], [2.965, 3.714, 7.219], [6.07, 1.26, 8.231], [6.058, 2.526, 9.262], [4.598, 6.641, 13.616], [10.417, 3.417, 6.287], [4.815, 8.59, 6.28], [7.614, 2.638, 16.136], [9.85, 0.458, 8.32], [9.23, 9.089, 10.176], [7.8, 1.306, 15.3], [2.585, 2.653, 12.609], [1.948, 7.305, 10.506], [3.967, 4.629, 5.013], [7.546, 1.38, 7.584], [0.984, 8.976, 8.885], [6.732, 10.299, 11.918], [3.644, 0.997, 6.495], [3.87, 9.921, 6.065], [9.304, 4.615, 6.056], [3.666, 5.396, 14.118], [1.226, 3.705, 5.304], [8.98, 5.831, 9.334], [8.765, 3.781, 11.662], [8.76, 9.914, 6.238], [3.258, 1.998, 5.248], [10.36, 10.017, 9.515], [6.158, 6.318, 13.706], [4.601, 3.409, 11.237], [0.976, 7.385, 14.99], [9.581, 2.386, 11.835], [2.073, 2.758, 8.172], [9.719, 5.527, 19.408], [4.298, 9.288, 21.816], [9.821, 4.625, 17.576], [7.883, 7.802, 18.037], [2.546, 8.174, 22.101], [2.698, 7.949, 20.01], [2.377, 0.339, 19.443], [4.37, 5.246, 17.82], [2.575, 9.429, 16.397], [9.617, 0.24, 19.861], [4.237, 2.704, 18.007], [10.822, 0.429, 17.696], [4.121, 1.462, 19.539], [4.344, 6.524, 19.511], [4.722, 10.318, 18.584], [11.297, 0.261, 23.204], [9.546, 4.359, 23.63], [6.044, 4.358, 23.637], [4.245, 7.826, 17.88], [9.548, 1.553, 23.579], [2.549, 9.613, 23.628], [6.036, 7.894, 19.923], [6.048, 2.5, 19.922], [2.6, 5.441, 19.72], [11.296, 9.289, 21.814], [9.545, 9.611, 23.63], [6.046, 6.802, 23.58], [4.298, 5.508, 23.206], [11.294, 1.512, 21.619], [4.298, 0.258, 23.206], [2.543, 6.803, 23.573], [9.442, 2.747, 19.922], [2.542, 1.554, 23.576], [11.159, 1.552, 19.386], [11.416, 6.69, 19.511], [2.497, 2.752, 19.946], [7.797, 0.259, 23.206], [4.299, 4.039, 21.815], [9.545, 2.923, 22.104], [11.208, 3.117, 18.029], [7.792, 4.04, 21.816], [4.298, 1.512, 21.624], [6.047, 9.61, 23.633], [2.563, 4.036, 18.159], [7.791, 6.762, 21.624], [7.611, 10.297, 18.512], [7.794, 9.29, 21.814], [6.019, 5.314, 19.777], [11.296, 6.761, 21.62], [9.545, 8.174, 22.104], [7.795, 5.508, 23.208], [2.763, 9.217, 18.341], [7.729, 5.002, 17.99], [9.537, 9.298, 18.404], [9.676, 9.01, 16.246], [6.181, 8.955, 18.058], [2.549, 4.361, 23.63], [4.298, 6.762, 21.622], [6.05, 1.553, 23.582], [7.381, 2.389, 17.76], [9.548, 6.8, 23.574], [5.959, 3.973, 18.232], [7.84, 6.449, 19.501], [11.298, 4.037, 21.815], [6.046, 8.172, 22.105], [2.548, 2.923, 22.102], [11.297, 5.509, 23.203], [11.391, 8.294, 18.276], [7.944, 1.479, 19.553], [9.53, 7.956, 20.003], [6.046, 2.922, 22.106], [7.795, 1.514, 21.622], [8.838, 7.576, 14.327], [6.331, 9.351, 16.13], [7.877, 5.434, 14.694], [3.717, 3.188, 14.551], [8.932, 3.592, 16.013], [10.504, 6.838, 12.32], [6.298, 3.592, 15.771], [8.023, 9.768, 14.627], [1.187, 5.664, 17.692], [9.503, 6.182, 16.307], [2.572, 4.084, 16.144], [2.74, 6.451, 15.973], [3.119, 1.119, 15.017], [1.104, 0.362, 15.562], [6.046, 9.897, 13.325], [4.478, 9.865, 15.057], [4.078, 7.826, 14.641], [3.554, 10.013, 10.113]]}, "run_times": ["melt and quench of 2 cells with the learned potential PET-MAD, 64 runs (162 atoms): 2,958 to 5,435 s each on 4 vCPUs (AMD EPYC, Intel Xeon).", "r²SCAN relaxation in VASP, 127 runs (162 atoms): 1,085 to 6,194 s each on 16 vCPUs (AMD EPYC, Intel Xeon).", "HSE06 single point in VASP, 4 runs (162 atoms): 1,265 to 1,934 s each on 16 vCPUs (AMD EPYC, Intel Xeon)."]}